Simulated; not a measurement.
{"formula": "Cr2N", "space_group": "P2/c", "property": "altermagnetism and spin splitting", "method": {"name": "r²SCAN", "program": "dft", "known_error": "Its classing of a given order agreed with a second analysis for all 137 antiferromagnets in our tests, so it is as sure as the calculated order and structure."}, "notes": ["The remaining notes are on the crystal's structure and ground state.", "A non-collinear magnetic order, of which none was calculated, may be lower.", "r²SCAN can give a metal moments that are too large, or that the real one lacks, and can choose the wrong order.", "r²SCAN puts the magnetic metals Cr, Fe and Co too low in energy beside many of their compounds, so this crystal's energy above the hull may be too high."], "caution": "The crystal's structure or ground state is in some doubt; see the notes after the results.", "structure": {"cell": {"a": 4.591, "b": 2.857, "c": 4.899, "beta": 90.82}, "sites": [["Cr", "4g", 0.2554, 0.2347, 0.0804], ["N", "2e", 0, 0.7428, 0.25]], "relaxed_in": "r²SCAN", "starting_structure": "a calculated one from the Alexandria database"}, "values": {"is_altermagnet": false, "largest_spin_moment_within_a_sphere_μB": 2.23}, "ground_state": {"method": "r²SCAN", "program": "dft", "energy_above_hull_meV_per_atom": 127, "magnetic_order": "antiferromagnetic"}, "notes_on_the_results": {"notes": ["In the calculated order, spins are opposed in all of the Cr–Cr pairs at 2.74 Å and in all at 2.77 Å. The real crystal's pattern can be another.", "It isn't an altermagnet, since a translation takes one spin's atoms to the other's, which makes the two spins' bands the same at every k-point. None of the orders that were searched is one.", "The remaining notes are on the crystal's structure and ground state.", "The crystal's relaxation began in space group R-3m with 3 atoms in the primitive cell, and didn't keep that symmetry.", "The ground state's bands, in r²SCAN, touch or overlap only slightly, and that functional can close a real gap."]}}